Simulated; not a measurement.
{"formula": "Sr3GaSn2", "space_group": "Pnma", "property": "Mössbauer parameters", "of": {"nucleus": "119Sn"}, "method": {"name": "r²SCAN", "program": "dft", "known_error": "In our tests its isomer shifts missed 27 measured ones by 0.12 mm/s on average, and its splittings were typically a quarter off, and too large for tin(II)."}, "notes": ["The parameters are for atoms at rest. Velocities are for the γ ray of 23.87 keV. The splitting has the sign of eQVzz, for the excited level's tabulated quadrupole moment Q of −132 mb (Stone, IAEA, INDC(NDS)-0833, 2021). A site's number counts its element's sites in the structure's order.", "The isomer shift is against CaSnO₃ or SnO₂, from the density at the nucleus by a straight line that is fitted to the measured shifts of 27 sites. How well it ranks similar crystals hasn't been tested.", "Spin–orbit coupling is left out, which can move the gradients at and beside Sn. In our tests it moved some heavy elements' by next to nothing, and Bi's in Bi₂Se₃ by over half.", "Where the asymmetry is near 1, the signs and Vzz's axis say little."], "structure": {"cell": {"a": 13.159, "b": 4.554, "c": 13.644}, "sites": [["Sr", "4c", 0.0648, 0.25, 0.1204], ["Sr", "4c", 0.2016, 0.25, 0.7927], ["Sr", "4c", 0.3802, 0.25, 0.0502], ["Ga", "4c", 0.145, 0.25, 0.3456], ["Sn", "4c", 0.3035, 0.25, 0.4841], ["Sn", "4c", 0.4725, 0.25, 0.8185]], "relaxed_in": "r²SCAN", "starting_structure": "a calculated one from the Alexandria database"}, "values": {"sites": {"Sn1": {"isomer_shift_mm_per_s": 2.02, "quadrupole_splitting_mm_per_s": -0.58, "Vzz_1e21_V_per_m2": 6.31, "asymmetry": 0.83, "Vzz_axis": "towards a neighbouring Ga"}, "Sn2": {"isomer_shift_mm_per_s": 1.91, "quadrupole_splitting_mm_per_s": 1.24, "Vzz_1e21_V_per_m2": -13.2, "asymmetry": 0.91, "Vzz_axis": "along c"}}, "mean_isomer_shift_mm_per_s": 1.96}, "ground_state": {"method": "r²SCAN", "program": "dft", "energy_above_hull_meV_per_atom": 61, "magnetic_order": "none"}, "notes_on_the_results": {"notes": ["At Sn1, a coarser mesh of k-points changes the quadrupole splitting by 0.05 mm/s.", "By Löwdin's projections, Sn1's valence shell holds 1.35 s and 3.10 p electrons, of which the p orbital along the axis of Vzz holds 0.92 electrons, and the two across it 1.09 each on average; Sn2's valence shell holds 1.28 s and 3.05 p electrons, of which the p orbital along the axis of Vzz holds 1.18 electrons, and the two across it 0.93 each on average. These counts move charge from anions to cations, so they compare only between sites with like neighbours, and to about 0.03 electron. In our tests such counts followed large changes of a gradient, but not always those of about 10%. In a few test crystals an s electron was worth about +3.6 mm/s of shift, and a p electron −0.4."]}, "run_times": {"this_property": ["r²SCAN single point with electric field gradients, 2 runs (24 atoms): 45 s (108 k-points) and 63 s (264 k-points) on 16 vCPUs (Intel Xeon).", "r²SCAN single point (24 atoms, 108 k-points): 74 s on 16 vCPUs (Intel Xeon).", "Together these used 49 vCPU-minutes."]}}